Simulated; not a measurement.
{"formula": "Na3FeSn3S8", "space_group": "R-3m", "property": "magnetic ground state among collinear orders", "method": {"name": "r²SCAN", "program": "dft", "known_error": "On metals of V to Ni other than oxides and halides in our tests, it told rightly whether a magnet has a net moment or is an antiferromagnet in 82 of 96, made strong magnets' net moments 14% too large on average, and gave moments to 13 of 22 that have no magnetic order. Its competing phases and elements may have used any of our builds. Put on one zero, their energies agreed within 0.13 meV per atom in nine of ten, but about one magnetic run in fifty ended in another state."}, "notes": ["The moments are spins alone, and a site's is that within a sphere whose radius is about 0.4 of its atom's shortest bond.", "A label such as S2 counts that element's sites, in the structure's order.", "The values with spin–orbit coupling rest on a further run, with no atom moved and the spins started along c. All the others leave it out.", "Plain r²SCAN's moments in the antiferromagnetic metals that we tested were about right where the measured ones are large, but 1 to 2 μB too high where those are about 2 μB or less. Plain r²SCAN also gives moments, small or large, to many metals that have no magnetic order.", "Without a U, r²SCAN can turn an insulating sulfide or selenide with moments into a metal, as r²SCAN did GaV₄S₈ in our tests, though most such metals had no gap in HSE06 either."], "caution": "Some of these results are doubtful; see the notes after them.", "structure": {"cell": {"a": 7.499, "c": 20.27}, "sites": [["Na", "9d", 0.5, 0, 0.5], ["Fe", "3a", 0, 0, 0], ["Sn", "9e", 0.5, 0, 0], ["S", "6c", 0, 0, 0.257], ["S", "18h", 0.1604, 0.8396, 0.0682]], "relaxed_in": "r²SCAN", "starting_structure": "a calculated one from the Alexandria database"}, "values": {"magnetic_order": "antiferromagnetic", "kind_of_order_is_decided_in_this_method": true, "net_moment_μB_per_formula_unit": 0.0, "site_moments_μB": {"Fe": [3.59, -3.59], "Sn": [0.05, -0.05, 0.0], "S2": [0.06, -0.06]}, "with_spin_orbit": {"sizes_of_spin_moments_μB": {"Fe": 3.58}}, "without_it_on_the_same_k_points": {"sizes_of_spin_moments_μB": {"Fe": 3.58}}, "list_of_orders": [{"order": "the ground state's order (spins opposed in 2/3 of the Fe–Fe pairs at 7.50 Å and 1/3 at 8.02 Å)", "energy_meV_per_magnetic_atom": -28}, {"order": "spins opposed in 2/3 of the Fe–Fe pairs at 7.50 Å and 2/3 at 8.02 Å", "energy_meV_per_magnetic_atom": -26}, {"order": "parallel spins", "energy_meV_per_magnetic_atom": 0}, {"order": "spins opposed in none of the Fe–Fe pairs at 7.50 Å and all at 8.02 Å", "energy_meV_per_magnetic_atom": 4.9}]}, "ground_state": {"method": "r²SCAN", "program": "dft", "energy_above_hull_meV_per_atom": 43}, "notes_on_the_results": {"notes": ["By their coarse meshes of k-points, the list's energies can be several meV off.", "Spins are opposed in 2/3 of the Fe–Fe pairs at 7.50 Å and in 1/3 at 8.02 Å. The spins form alternating (101) layers, 6.2 Å apart. With its spins parallel, the net moment is 3.87 μB per formula unit, which counts the spin outside the spheres too.", "This is the lowest state found from ten collinear starts. The list's distances and energies, per Fe, are from rougher runs with fewer k-points, on one structure close to the final one. With the two compared states relaxed and with the full k-points, this state lies 31 meV per Fe below parallel spins.", "By our own fit to the orders' energies, the Fe–Fe pairs at 7.50 Å favour opposed spins, yet this order has 1/3 of them parallel. So a non-collinear order, which this search leaves out, is likely to be lower."]}}